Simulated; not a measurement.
{"title": "On α-AlF₃(01-12) at its sixfold site, SiCl₄ hands one Cl to one Al atom that has 1 already, and leaves with one of the surface's halogen atoms", "sort": "barrier of a ligand exchange", "process": "A model of a step in thermal atomic layer etching. Materials and reagents are varied systematically, so this pair needn't be a known or workable etch.", "equation": "F* + SiCl₄ → Cl* + SiFCl₃", "notation": "A star marks what is bound to the surface. Each gas is the one written molecule, though some would condense or form dimers, as those of Al and Ga do strongly.", "surface": "α-AlF₃(01-12) at its sixfold site. The reacting atom is one of the top Al atoms, chosen for its bonds to F. Before any exchange it has 6 F as neighbours, of which 1 F is terminal. Only paths that hand the ligand to that atom were searched. It already carries 1 Cl in place of as many of the surface's F, in the lowest form that a search with the potential and DFT's relaxations found.", "series": [{"series": "On fluorides and fluorinated surfaces, SiCl₄ hands one Cl to a metal atom that has 1 already, and leaves with one of the surface's halogen atoms", "what_changes": "the surface", "here": "α-AlF₃(01-12) at its sixfold site"}, {"series": "On surfaces of AlF₃, SiCl₄ hands one Cl to a metal atom that has 1 already, and leaves with one of the surface's halogen atoms", "what_changes": "the face or the site", "here": "α-AlF₃(01-12) at its sixfold site"}, {"series": "On α-AlF₃(01-12) at its sixfold site, a reagent hands one Cl to one Al atom that has 1 already, and leaves with one of the surface's halogen atoms", "what_changes": "the reagent", "here": "SiCl₄"}, {"series": "On α-AlF₃(01-12) at its sixfold site, SiCl₄ hands one Cl after another to one Al atom", "what_changes": "the number that the atom has already", "here": 1}], "method": {"slab": "The slab was cut from the crystal, at r²SCAN+rVV10's lattice, as a stoichiometric and nonpolar one whose ending the learned potential PET-MAD chose. Both its sides were relaxed in r²SCAN+rVV10 before its lowest atoms were held. For this record DFT relaxed all but the 56 held atoms of the slab's 192 (Al₄₈ClF₁₄₃), in a periodic cell of 13.87 by 13.87 Å at 88° (1.92 nm²) that is 27.5 Å high.", "dft": "Plane-wave PAW DFT, with a cutoff of 570 eV (around which the plane waves fade out), the Γ point alone, Gaussian smearing of 0.02 eV and a dipole correction. Each gas is one molecule in a box, at the same cutoff. Structures were converged on r²SCAN+rVV10's own forces, to 0.03 eV/Å unless a doubt says otherwise, by our optimiser, in which a learned potential only chooses the next point. Each energy is then a single point with a search for lower electronic states, magnetic ones included. The values in HSE06-D3(BJ), rev-vdW-DF2, RPBE and ωB97M-V are such single points on r²SCAN+rVV10's structures, and not those methods' own minima or saddles. RPBE has no dispersion term, so can put a state that dispersion binds, as it does a large adsorbed molecule, far too high.", "search": "Paths were searched with the potential PET-MAD (PET-MAD-S 1.6, learned from r²SCAN without spin), with D3(BJ) added. From 64 choices of reacting atoms it relaxed 221 poses with the bonds half made, tried to climb from 35 of them to saddles, and drove the bonds from 20 other starts, and found 23 paths, repeats included. The choices were of these sorts: Si goes to a bridging F of the same Al atom; Si goes to a bridging F that isn't bonded to that Al atom; Si goes to a terminal F that isn't bonded to that Al atom. 5 of the lowest paths were then tried in DFT. The record gives one that runs downhill from the gas if there is one, and otherwise the lowest, preferring those without side reactions. Each saddle has a negative curvature in DFT, and was followed down on both sides. A lower path, or another reaction altogether, may exist. Any barrier between the gas and the path's start wasn't searched for in DFT. Where a path's products lie above its saddle, it was ranked mostly by their energy in the potential. The potential also searched for deeper bound states, from about 30 starts in which the ligand had already passed. In r²SCAN+rVV10, none had a rise to the products over 0.1 eV above the path's largest.", "zero_point_terms": "They are harmonic, from the vibrations of 19 atoms at and around the reacting bonds, with all the others held.", "warnings": "The optimiser's points go through the program's interface for dynamics, which can warn of a trajectory's energy whenever the search jumps to an unrelated structure. A real change of electronic state at a given structure shows against its single point, and is then listed as a doubt."}, "known_errors": ["This sort missed our check against the temperatures at which chlorosilanes begin to exchange Cl for F on fluoride powders, which tests only an order. Over 14 cases, the path's highest point over the free reagent in r²SCAN+rVV10 put 16 of 22 like pairs (73%) in the measured order, where the mark was 75% and chance gives 50%. No other reagent or sort of surface was tested. Si(CH₃)₄, which doesn't react, lay above SiCl₄ on 5 of the 5 fluorides that have both values, where the mark was 5 of 6. No single step's measured barrier was found.", "A search with twice the effort and another seed led DFT to a highest saddle or a product over 0.1 eV lower in 8 of 28 repeated cases (by up to 1.19 eV), and to another sort of outcome in 3. On bare oxides alone, it found a lower one in 4 of 7. A finer k-mesh changed 14 cases' energies by 0.003 eV on average (0.4% of their mean size), and by at most 0.01.", "Molecules and crystals passed our check of the changes between like cases, against measured or tabulated enthalpies, which include the vibrations that these energies lack. r²SCAN+rVV10's mean errors, with their shares of the enthalpies' mean size, were 0.17 eV (5%) for 19 sublimations of halides, 0.10 eV (9%) for 13 gaseous dimers and adducts, 0.31 eV (33%) for 9 gas reactions that each exchange two to four F for Cl (half of it from InF₃ alone) and 0.33 eV (35%) for 4 reactions that form gaseous acetylacetonates. In the first two groups its values mostly lie above the enthalpies. On r²SCAN+rVV10's structures the four shares were 4, 8, 50 and 52% in HSE06-D3(BJ); 11, 10, 39 and 46% in rev-vdW-DF2; 43, 42, 41 and 53% in RPBE; 4, 5, 35 and 24% in ωB97M-V.", "Energies are electronic ones, extrapolated to no smearing, with no zero-point, thermal or entropy terms and no spin–orbit coupling. They hold for this slab and coverage, and the slab's size wasn't varied for this case."], "doubts": ["Some of these results are doubtful; see the notes after them."], "reacting_bonds": {"site_and_mechanism": "Si goes to a terminal F that isn't bonded to that Al atom", "bonds_to_form": ["Cl197–Al18", "Si193–F183"], "bonds_to_break": ["Si193–Cl197"], "bonds_free_to_break_or_stay": ["F183–Al48"]}, "outcome": "One saddle was found on the path. The step's largest rise is from the path's start to the products apart.", "values": [{"quantity": "barrier", "definition": "The energy of the saddle less that of the path's start.", "eV": {"r²SCAN+rVV10": 1.81, "HSE06-D3(BJ)": 1.85, "rev-vdW-DF2": 1.75, "RPBE": 2.13, "ωB97M-V": 1.78}, "agreement": "The slab's 4 methods with dispersion span 0.10 eV, or 6% of r²SCAN+rVV10's value.", "zero_point_term_to_add_eV": {"r²SCAN+rVV10": -0.01}}, {"quantity": "saddle's energy from the gas", "definition": "The energy of the saddle less that of the reactants apart. It's negative where the saddle lies below the gas's level.", "eV": {"r²SCAN+rVV10": 1.17, "HSE06-D3(BJ)": 1.25, "rev-vdW-DF2": 1.27, "RPBE": 2.46, "ωB97M-V": 1.15}, "agreement": "The slab's 4 methods with dispersion agree on the sign, and span 0.12 eV, or 10% of r²SCAN+rVV10's value. RPBE, without dispersion, has the same sign as r²SCAN+rVV10.", "zero_point_term_to_add_eV": {"r²SCAN+rVV10": 0.01}}, {"quantity": "reverse barrier", "definition": "The energy of the saddle less that of the path's end.", "eV": {"r²SCAN+rVV10": 0.77, "HSE06-D3(BJ)": 0.85, "rev-vdW-DF2": 0.82, "RPBE": 1.25, "ωB97M-V": 0.81}, "agreement": "The slab's 4 methods with dispersion span 0.08 eV, or 10% of r²SCAN+rVV10's value.", "zero_point_term_to_add_eV": {"r²SCAN+rVV10": 0.0}}, {"quantity": "largest rise", "definition": "Each method's own largest rise from one state to a later one, between the reactants and the products, among the states that it calculated. In r²SCAN+rVV10 it's from the path's start to the products apart.", "eV": {"r²SCAN+rVV10": 2.32, "HSE06-D3(BJ)": 2.2, "rev-vdW-DF2": 1.97, "RPBE": 2.46, "ωB97M-V": 2.24}, "agreement": "The slab's 4 methods with dispersion span 0.35 eV, or 15% of r²SCAN+rVV10's value.", "zero_point_term_to_add_eV": {"r²SCAN+rVV10": -0.04}}, {"quantity": "adsorption energy", "definition": "The energy of the path's start less that of the reactants apart. It's negative where the gas binds, before it reacts. Only places near the reacting sites were searched.", "eV": {"r²SCAN+rVV10": -0.65, "HSE06-D3(BJ)": -0.61, "rev-vdW-DF2": -0.48, "RPBE": 0.33, "ωB97M-V": -0.63}, "agreement": "The slab's 4 methods with dispersion agree on the sign, and span 0.17 eV, or 26% of r²SCAN+rVV10's value. RPBE, without dispersion, has the opposite sign to r²SCAN+rVV10.", "zero_point_term_to_add_eV": {"r²SCAN+rVV10": 0.02}}, {"quantity": "reaction energy", "definition": "The energy of the products apart less that of the reactants apart. It's negative where the step releases energy. The surface after was relaxed from this path's end, and may not be in its lowest form.", "eV": {"r²SCAN+rVV10": 1.68, "HSE06-D3(BJ)": 1.59, "rev-vdW-DF2": 1.49, "RPBE": 1.28, "ωB97M-V": 1.6}, "agreement": "The slab's 4 methods with dispersion agree on the sign, and span 0.19 eV, or 11% of r²SCAN+rVV10's value. RPBE, without dispersion, has the same sign as r²SCAN+rVV10.", "zero_point_term_to_add_eV": {"r²SCAN+rVV10": -0.01}}, {"quantity": "reaction energy before anything leaves", "definition": "The energy of the path's end less that of the reactants apart.", "eV": {"r²SCAN+rVV10": 0.39, "HSE06-D3(BJ)": 0.4, "rev-vdW-DF2": 0.45, "RPBE": 1.21, "ωB97M-V": 0.34}, "agreement": "The slab's 4 methods with dispersion agree on the sign, and span 0.11 eV, or 28% of r²SCAN+rVV10's value. RPBE, without dispersion, has the same sign as r²SCAN+rVV10.", "zero_point_term_to_add_eV": {"r²SCAN+rVV10": 0.01}}, {"quantity": "desorption energy of what leaves", "definition": "The energy of the products apart less that of the path's end. It includes the surface's relaxation afterwards, and no barrier to it was searched for.", "eV": {"r²SCAN+rVV10": 1.28, "HSE06-D3(BJ)": 1.2, "rev-vdW-DF2": 1.04, "RPBE": 0.07, "ωB97M-V": 1.27}, "agreement": "The slab's 4 methods with dispersion agree on the sign, and span 0.24 eV, or 19% of r²SCAN+rVV10's value. RPBE, without dispersion, has the same sign as r²SCAN+rVV10.", "zero_point_term_to_add_eV": {"r²SCAN+rVV10": -0.03}}, {"quantity": "reaction energy once the surface has settled", "definition": "The same equation's energy, with the surface after in the lowest form that a separate search found for the ligand on that atom. It was relaxed by DFT, at a cutoff of 570 eV throughout, and no path to it was calculated. This record's doubts don't cover that form.", "eV": {"r²SCAN+rVV10": 0.34, "rev-vdW-DF2": 0.39, "RPBE": 0.7, "HSE06-D3(BJ)": 0.37, "ωB97M-V": 0.33}, "agreement": "The slab's 4 methods with dispersion agree on the sign, and span 0.06 eV, or 18% of r²SCAN+rVV10's value. RPBE, without dispersion, has the same sign as r²SCAN+rVV10."}], "rate_constants": {"about": "log₁₀ of rates in s⁻¹ over one saddle at one site, by harmonic transition-state theory. Each takes its method's energies, and r²SCAN+rVV10's quantum vibrations of the atoms that the zero-point terms cover, with those under 50 cm⁻¹ raised to that. The spread is that of the methods with dispersion. It isn't the whole error, since tunnelling, other paths, anharmonic motion and the other atoms' entropy are left out. None is given where a barrier is too low for the theory, or from a molecule that the method binds by under 3kT. They haven't been checked against measurements, and aren't rates of growth or etching.", "tables": [{"of": "From the gas over the saddle. It's for a free site and an ideal gas at 1 Torr, and holds while adsorbed molecules mostly desorb again. None is given where they would mostly fill the site. The products lie above this saddle, so the whole step can be far slower.", "rates": [{"celsius": 150, "log10_per_second": {"r²SCAN+rVV10": -14.0, "HSE06-D3(BJ)": -15.0, "rev-vdW-DF2": -15.3, "RPBE": -29.4, "ωB97M-V": -13.8}, "spread_in_decades": 1.5}, {"celsius": 250, "log10_per_second": {"r²SCAN+rVV10": -11.2, "HSE06-D3(BJ)": -12.0, "rev-vdW-DF2": -12.3, "RPBE": -23.7, "ωB97M-V": -11.0}, "spread_in_decades": 1.3}, {"celsius": 350, "log10_per_second": {"r²SCAN+rVV10": -9.3, "HSE06-D3(BJ)": -9.9, "rev-vdW-DF2": -10.2, "RPBE": -19.7, "ωB97M-V": -9.1}, "spread_in_decades": 1.1}]}, {"of": "From the path's start over the saddle. The molecule can desorb instead, so this doesn't rank gases by how readily they react. The products lie above this saddle, so the whole step can be far slower.", "rates": [{"celsius": 150, "log10_per_second": {"r²SCAN+rVV10": -9.6, "HSE06-D3(BJ)": -10.1, "rev-vdW-DF2": -8.9, "RPBE": null, "ωB97M-V": -9.2}, "spread_in_decades": 1.2}, {"celsius": 250, "log10_per_second": {"r²SCAN+rVV10": -5.5, "HSE06-D3(BJ)": -5.9, "rev-vdW-DF2": -4.9, "RPBE": null, "ωB97M-V": -5.2}, "spread_in_decades": 1.0}, {"celsius": 350, "log10_per_second": {"r²SCAN+rVV10": -2.7, "HSE06-D3(BJ)": -3.0, "rev-vdW-DF2": -2.2, "RPBE": null, "ωB97M-V": -2.4}, "spread_in_decades": 0.8}]}, {"of": "Backwards from the path's end over the saddle. The molecule can desorb instead, so this doesn't rank gases by how readily they react.", "rates": [{"celsius": 150, "log10_per_second": {"r²SCAN+rVV10": 2.8, "HSE06-D3(BJ)": 1.8, "rev-vdW-DF2": 2.1, "RPBE": null, "ωB97M-V": 2.3}, "spread_in_decades": 1.0}, {"celsius": 250, "log10_per_second": {"r²SCAN+rVV10": 4.5, "HSE06-D3(BJ)": 3.8, "rev-vdW-DF2": 4.0, "RPBE": null, "ωB97M-V": 4.1}, "spread_in_decades": 0.7}, {"celsius": 350, "log10_per_second": {"r²SCAN+rVV10": 5.7, "HSE06-D3(BJ)": 5.1, "rev-vdW-DF2": 5.3, "RPBE": null, "ωB97M-V": 5.4}, "spread_in_decades": 0.6}]}]}, "states": {"about": "All of these are r²SCAN+rVV10's, unless a key names another method. An atom's number is its place in the cell, and a bonded neighbour is any atom within about 1.3 times the sum of the covalent radii, which at a saddle can be a mere contact. Energies count from the surface before the step, with any arriving gas far away. An imaginary wavenumber is from DFT's curvature along a direction that the optimiser's model gave, so its size is a lower limit. A slab's gap and edges are those of the whole thin slab at its k-points, surface states and underside included, so they aren't the material's own. Where a molecule has no bound empty level, its LUMO is a state of its box. The dipole is the whole cell's, and is positive where its positive end is on top. A bond is called parted once it's over a fifth longer than at first, so its atoms can still be bonded neighbours.", "in_order": [{"state": "the surface before the step", "is": "a minimum", "lengths_Å": {"F183–Al48": 1.66}, "bonded_neighbours_Å": {"Al18": "F65 1.83, F117 1.84, F105 1.84, F104 1.85, F61 1.91, Cl192 2.14", "Al48": "F183 1.66, F167 1.83, F172 1.84, F79 1.85, F176 1.86, F160 1.90", "F183": "Al48 1.66"}, "bader_charges_e": {"Al18": 2.63, "Al48": 2.66, "F183": -0.87}, "gap_eV": {"r²SCAN+rVV10": 5.27, "HSE06-D3(BJ)": 6.19}, "band_edges_from_the_vacuum_eV": {"r²SCAN+rVV10": {"highest_filled": -8.7, "lowest_empty": -3.43}, "HSE06-D3(BJ)": {"highest_filled": -9.37, "lowest_empty": -3.18}}, "dipole_e_Å": -0.01}, {"state": "the arriving gas", "is": "a molecule of SiCl₄", "lengths_Å": {"Si193–Cl197": 2.02}, "bonded_neighbours_Å": {"Si193": "Cl197 2.02, Cl194 2.02, Cl195 2.02, Cl196 2.02", "Cl197": "Si193 2.02"}, "bader_charges_e": {"Si193": 3.03, "Cl197": -0.76}, "homo_lumo_gap_eV": {"r²SCAN+rVV10": 7.08, "HSE06-D3(BJ)": 7.89}}, {"state": "the path's start", "is": "a minimum", "energy_eV": -0.65, "lengths_Å": {"Cl197–Al18": 5.98, "Si193–F183": 3.19, "Si193–Cl197": 2.0, "F183–Al48": 1.67}, "bonded_neighbours_Å": {"Al18": "F65 1.81, F105 1.84, F117 1.85, F104 1.86, F61 1.90, Cl192 2.15", "Al48": "F183 1.67, F176 1.84, F167 1.84, F172 1.84, F79 1.85, F160 1.90", "F183": "Al48 1.67", "Si193": "Cl197 2.00, Cl195 2.01, Cl194 2.01, Cl196 2.09", "Cl197": "Si193 2.00"}, "bader_charges_e": {"Al18": 2.63, "Al48": 2.66, "F183": -0.88, "Si193": 3.03, "Cl197": -0.73, "sum over the atoms from the gas": 0.06}, "gap_eV": {"r²SCAN+rVV10": 5.33, "HSE06-D3(BJ)": 6.24}, "dipole_e_Å": 0.48, "other_bonds_since_the_reactants": "Al47–Cl196 formed"}, {"state": "the saddle", "is": "a saddle", "energy_eV": 1.17, "lengths_Å": {"Cl197–Al18": 2.61, "Si193–F183": 1.69, "Si193–Cl197": 2.56, "F183–Al48": 1.91}, "angles_deg": {"Si193–Cl197–Al18": 124, "Cl197–Si193–F183": 83, "Al48–F183–Si193": 146}, "imaginary_wavenumber_per_cm": 159, "bonded_neighbours_Å": {"Al18": "F65 1.77, F104 1.84, F105 1.85, F117 1.88, F61 2.40, Cl192 2.39, Cl197 2.61", "Al48": "F176 1.79, F172 1.79, F79 1.80, F160 1.80, F167 1.80, F183 1.91", "F183": "Si193 1.69, Al48 1.91", "Si193": "F183 1.69, Cl195 2.01, Cl194 2.07, Cl196 2.08, Cl197 2.56", "Cl197": "Si193 2.56, Al18 2.61"}, "bader_charges_e": {"Al18": 2.62, "Al48": 2.67, "F183": -0.91, "Si193": 3.04, "Cl197": -0.73}, "gap_eV": {"r²SCAN+rVV10": 5.0, "HSE06-D3(BJ)": 5.89}, "dipole_e_Å": 0.77, "other_bonds_since_the_reactants": "Al16–Cl192 and Al47–Cl196 formed, and Al18–F61 parted"}, {"state": "the path's end", "is": "a minimum", "energy_eV": 0.39, "lengths_Å": {"Cl197–Al18": 2.16, "Si193–F183": 1.66, "Si193–Cl197": 4.17, "F183–Al48": 1.94}, "bonded_neighbours_Å": {"Al18": "F104 1.83, F65 1.85, F105 1.88, F117 1.93, Cl197 2.16, Cl192 2.62", "Al48": "F79 1.78, F160 1.78, F172 1.79, F167 1.79, F176 1.80, F183 1.94", "F183": "Si193 1.66, Al48 1.94", "Si193": "F183 1.66, Cl195 1.98, Cl194 1.99, Cl196 2.01", "Cl197": "Al18 2.16"}, "bader_charges_e": {"Al18": 2.61, "Al48": 2.67, "F183": -0.9, "Si193": 3.12, "Cl197": -0.82}, "gap_eV": {"r²SCAN+rVV10": 4.82, "HSE06-D3(BJ)": 5.69}, "dipole_e_Å": 1.12, "other_bonds_since_the_reactants": "Al16–Cl192 formed, and Al18–F61 and Al18–Cl192 parted"}, {"state": "the surface after the step", "is": "a minimum", "lengths_Å": {"Cl197–Al18": 2.14}, "bonded_neighbours_Å": {"Al18": "F104 1.84, F65 1.87, F105 1.89, F117 1.97, Cl197 2.14, Cl192 2.56", "Al48": "F160 1.73, F79 1.76, F172 1.77, F167 1.77, F176 1.78", "Cl197": "Al18 2.14"}, "bader_charges_e": {"Al18": 2.6, "Al48": 2.66, "Cl197": -0.81}, "gap_eV": {"r²SCAN+rVV10": 4.4, "HSE06-D3(BJ)": 5.26}, "band_edges_from_the_vacuum_eV": {"r²SCAN+rVV10": {"highest_filled": -8.02, "lowest_empty": -3.61}, "HSE06-D3(BJ)": {"highest_filled": -8.68, "lowest_empty": -3.42}}, "dipole_e_Å": 0.32, "other_bonds_since_the_reactants": "Al16–Cl192 formed, and Al18–F61 parted"}, {"state": "the leaving gas", "is": "a molecule of SiCl₃F", "lengths_Å": {"Si193–F183": 1.57}, "bonded_neighbours_Å": {"F183": "Si193 1.57", "Si193": "F183 1.57, Cl196 2.01, Cl195 2.01, Cl194 2.01"}, "bader_charges_e": {"F183": -0.86, "Si193": 3.14}, "homo_lumo_gap_eV": {"r²SCAN+rVV10": 7.46, "HSE06-D3(BJ)": 8.18}}]}, "structures": {"about": "Positions in Å of the reacting groups and the atoms that hold them, with the vacuum along +z. The minima and saddles are r²SCAN+rVV10's. The slab is periodic in its plane, so two bonded atoms may be printed a cell apart.", "the path's start": "Al18 10.82 0.40 14.91; Al47 14.28 0.38 14.64; Al48 14.15 -3.08 14.91; F61 11.04 0.00 13.07; F65 12.59 0.06 15.04; F79 12.38 -2.83 14.44; F104 11.19 2.15 14.39; F105 9.06 0.64 14.41; F117 10.50 -1.40 15.12; F160 14.39 -3.47 13.07; F167 15.95 -3.40 15.08; F172 13.84 -4.88 15.13; F176 14.55 -1.36 14.43; F183 13.87 -2.70 16.51; Cl192 10.47 0.95 16.95; Si193 15.34 -0.92 18.71; Cl194 16.66 -2.27 18.01; Cl195 16.27 0.33 19.98; Cl196 14.56 0.34 17.24; Cl197 13.79 -1.82 19.60", "the saddle": "Al18 10.88 0.48 15.26; Al47 14.29 0.44 14.62; Al48 14.12 -3.10 14.79; F61 11.06 -0.16 12.95; F65 12.59 0.17 14.95; F79 12.37 -2.82 14.49; F104 10.89 1.92 14.12; F105 9.03 0.58 15.24; F117 10.46 -1.34 14.98; F160 14.39 -3.47 13.05; F167 15.87 -3.33 15.13; F172 13.81 -4.82 15.17; F176 14.47 -1.36 14.54; F183 13.66 -2.65 16.59; Cl192 11.21 2.38 16.67; Si193 13.97 -1.62 17.90; Cl194 15.87 -2.41 18.17; Cl195 13.20 -2.00 19.71; Cl196 14.56 0.26 17.23; Cl197 11.58 -0.83 17.42", "the path's end": "Al18 10.79 0.52 15.60; Al47 14.19 0.45 14.58; Al48 14.14 -3.11 14.78; F61 11.23 -0.19 12.87; F65 12.58 0.19 15.24; F79 12.39 -2.84 14.66; F104 10.87 1.84 14.33; F105 8.94 0.60 15.31; F117 10.51 -1.29 14.99; F160 14.36 -3.45 13.04; F167 15.89 -3.32 15.10; F172 13.85 -4.83 15.17; F176 14.40 -1.35 14.57; F183 13.95 -2.73 16.67; Cl192 11.29 2.81 16.79; Si193 14.57 -2.00 18.03; Cl194 16.37 -2.82 18.28; Cl195 13.28 -2.43 19.48; Cl196 14.67 -0.05 17.58; Cl197 10.79 -0.29 17.60"}, "notes_on_the_results": {"doubts": ["This path leaves the surface 1.34 eV above its lowest form, so its reaction energy, and any rise to its products, overstate what the exchange has to cost."]}, "run_times": ["search for low forms with the learned potential PET-MAD and D3(BJ), 2 runs (192 atoms): 1,493 to 2,279 s each on 16 vCPUs (AMD EPYC, Intel Xeon).", "r²SCAN+rVV10 relaxation, with the learned potential PET-MAD choosing the steps, 10 runs (192 to 197 atoms): 77 to 1,812 s each on 16 vCPUs (AMD EPYC, Intel Xeon).", "r²SCAN+rVV10 single point, with a search for lower electronic states, 13 runs (192 to 197 atoms): 74 to 392 s each on 16 vCPUs (AMD EPYC, Intel Xeon, Intel Xeon Platinum 8259CL).", "search for a molecule's low forms with the learned potential OrbMol-v2, 2 runs (5 atoms): 13 to 18 s each on 8 vCPUs (AMD EPYC).", "search for the step's paths with the learned potential PET-MAD and D3(BJ) (197 atoms): 9,149 s on 16 vCPUs (Intel Xeon).", "r²SCAN+rVV10 relaxation of a molecule in the DFT code, with the learned potential PET-MAD choosing the steps, 3 runs (5 atoms): 16 to 35 s each on 8 vCPUs (AMD EPYC).", "r²SCAN+rVV10 single point of a molecule in the DFT code, with a search for lower electronic states, 5 runs (5 atoms): 22 to 41 s each on 8 vCPUs (AMD EPYC).", "r²SCAN+rVV10 search for saddles and their ends in the DFT code, with the learned potential PET-MAD choosing the steps (197 atoms): 1,810 s on 16 vCPUs (AMD EPYC).", "rev-vdW-DF2 single point of a molecule in the DFT code, with a search for lower electronic states, 4 runs (5 atoms): 15 to 29 s each on 8 vCPUs (AMD EPYC).", "RPBE single point of a molecule in the DFT code, with a search for lower electronic states, 4 runs (5 atoms): 8 to 101 s each on 8 vCPUs (AMD EPYC).", "HSE06-D3(BJ) single point of a molecule in the DFT code, with a search for lower electronic states, 4 runs (5 atoms): 16 to 48 s each on 8 vCPUs (AMD EPYC, Intel Xeon).", "ωB97M-V single point of a molecule in the DFT code, with a search for lower electronic states, 4 runs (5 atoms): 55 to 132 s each on 8 vCPUs (AMD EPYC, Intel Xeon).", "rev-vdW-DF2 single point, with a search for lower electronic states, 4 runs (192 atoms): 57 to 157 s each on 16 vCPUs (AMD EPYC, Intel Xeon).", "RPBE single point, with a search for lower electronic states, 4 runs (192 atoms): 40 to 130 s each on 16 vCPUs (AMD EPYC, Intel Xeon).", "HSE06-D3(BJ) single point, with a search for lower electronic states, 2 runs (192 atoms): 17 to 21 s each on one H100.", "ωB97M-V single point, with a search for lower electronic states, 2 runs (192 atoms): 41 to 46 s each on one H100.", "rev-vdW-DF2 single points on 4 structures in the DFT code, with a search for lower electronic states (197 atoms): 430 s on 16 vCPUs (Intel Xeon).", "RPBE single points on 4 structures in the DFT code, with a search for lower electronic states (197 atoms): 312 s on 16 vCPUs (AMD EPYC).", "HSE06-D3(BJ) single points on 4 structures in the DFT code, with a search for lower electronic states (197 atoms): 70 s on one H100.", "ωB97M-V single points on 4 structures in the DFT code, with a search for lower electronic states (197 atoms): 176 s on one H100.", "r²SCAN+rVV10 force constants by finite differences in the DFT code, 5 runs (192 to 197 atoms): 1,458 to 3,849 s each on 16 vCPUs (AMD EPYC, Intel Xeon).", "r²SCAN+rVV10 force constants by finite differences in the DFT code, 2 runs (5 atoms): 74 to 195 s each on 8 vCPUs (AMD EPYC, Intel Xeon).", "search for bound states with the learned potential PET-MAD and D3(BJ) (197 atoms): 421 s on 16 vCPUs (Intel Xeon).", "HSE06-D3(BJ) single point, with a search for lower electronic states, 2 runs (192 atoms): 16 to 17 s each on one H200.", "ωB97M-V single point, with a search for lower electronic states, 2 runs (192 atoms): 45 to 48 s each on one H200.", "r²SCAN+rVV10 relaxation of a molecule in the DFT code, with the learned potential OrbMol-v2 choosing the steps, 2 runs (5 atoms): 16 to 17 s each on 16 vCPUs (AMD EPYC)."]}